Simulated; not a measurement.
{"formula": "FeWO4Cl", "space_group": "P4/nmm", "property": "refractive index and optical absorption", "method": {"name": "r²SCAN+U+rVV10 by independent particles, moved to HSE06's gap, without excitons, local fields, phonons or spin–orbit coupling", "program": "dft", "known_error": "We have no test on magnets, and in our tests on 54 other crystals with direct gaps over 1.2 eV, it missed the refractive index measured below the gap by 3% on average."}, "notes": ["In a magnet one shift for all transitions is crude, and those within an ion's own shell, which colour many such crystals, are missing. If p, d or f levels of W form a band edge, spin–orbit coupling mixes them, which can brighten a weak or forbidden transition, though not one that parity forbids, and can shrink the spread between polarisations.", "The onsets share the error of HSE06's gap. In our tests on 44 magnetic insulators of 3d metals, HSE06 missed the measured gap, mostly an edge of absorption, by 0.7 eV on average, and was usually too wide.", "The remaining notes are on the crystal's structure and ground state.", "In our tests on oxides, the gap in r²SCAN with a U missed measured ones by 0.5 eV on average, and was about as often too wide as too narrow.", "r²SCAN+U+rVV10 can choose the wrong magnetic order, or give one to a crystal that really has none."], "caution": "Some of these results are doubtful; see the notes after them.", "structure": {"origin_choice": 2, "cell": {"a": 6.731, "c": 5.054}, "sites": [["Fe", "2c", 0.25, 0.25, 0.2647], ["W", "2a", 0.75, 0.25, 0], ["O", "8i", 0.25, 0.5374, 0.2076], ["Cl", "2c", 0.25, 0.25, 0.7144]], "relaxed_in": "r²SCAN+U+rVV10 (U = 2.5 eV on Fe and 3 eV on W)", "starting_structure": "a calculated one from the Materials Project"}, "values": {"refractive_index_at_long_wavelengths": 2.0, "electronic_permittivity": 4.01, "refractive_index_at_589_nm": 2.08, "refractive_index_at_589_nm_by_polarisation": {"across c": 2.05, "along c": 2.14}, "birefringence_at_long_wavelengths": 0.073, "birefringence_at_589_nm": 0.094, "abbe_number": 16, "onset_of_direct_absorption_at_1_per_μm_eV": 3.67, "onset_above_band_gap_eV": 0.05, "onset_of_direct_absorption_at_10_per_μm_eV": 3.87, "direct_absorption_at_589_nm_per_μm": 0, "efficiency_of_an_ideal_solar_cell_0.5_μm_thick_by_direct_absorption_percent": 0.7}, "ground_state": {"method": "r²SCAN+U+rVV10", "program": "dft", "energy_above_hull_meV_per_atom": 53, "magnetic_order": "antiferromagnetic"}, "notes_on_the_results": {"notes": ["Every transition is moved up by 0.92 eV, which makes the least direct gap 3.65 eV, as in HSE06. The band gap in HSE06 is 3.61 eV, and without phonons nothing is absorbed between the two.", "The transition across r²SCAN+U+rVV10's least direct gap is forbidden or nearly so: its Kane energy 2|p|²/m is under 0.01 eV. The first transition at that point whose mean Kane energy is 1 eV or more lies 1.67 eV higher.", "Some polarisation reaches 1 per μm at 3.65 eV, and at 3.74 eV all of them do, a spread of 0.09 eV. By axis, it is first reached at 3.66 eV across c and 3.67 eV along c.", "Up to 11 eV, the mean ε₂, smoothed, has 5 peaks, of which the lowest in energy and the most prominent are 4.8 at 4.5 eV, 2.9 at 5.5 eV, 4.0 at 6.9 eV and 5.5 at 9.1 eV.", "The order of its spins splits polarisations that the given structure makes alike, so the spread of the onsets is unsure, and the birefringence may owe something to that order.", "The remaining notes are on the crystal's structure and ground state.", "The crystal's strongest bonds, judged by their lengths, formed layers before its relaxation, and now form a three-dimensional network."]}, "run_times": {"this_property": ["HSE06 single point with band energies (28 atoms, 16 k-points, bands at 5 k-points, spin-polarised): 1.8 min on 16 vCPUs (AMD EPYC).", "r²SCAN+U+rVV10 single point with independent-particle optics, 2 runs (28 atoms, 96 k-points, spin-polarised): 44 s (1 k-point for the optics, 87 empty bands) and 22 min (133 empty bands) on 16 vCPUs (AMD EPYC).", "Together these used 6.5 vCPU-hours."]}}